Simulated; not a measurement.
{"formula": "VGe2", "space_group": "P6_222", "property": "barrier to an atom's migration", "of": {"atom": "Ge", "mechanism": "vacancy", "path": "the easiest that leads in all three directions"}, "method": {"name": "r²SCAN in a supercell, on paths from nudged elastic bands in the learned potential PET-OMat", "program": "The DFT code, with UPET 0.3.1 and ASE 3.30 for the paths", "known_error": "For vacancies in eight pure metals in our tests, plain r²SCAN missed measured barriers by 0.12 eV on average."}, "notes": ["The barrier is the least energy, above the lowest form of one isolated vacancy, at which the hops that were found join into one network in three directions. The energy to make the vacancy, its binding to other defects, and zero-point motion are left out.", "The supercell has 72 atoms and repeats every 9.6 Å, with the crystal's lattice held. The vacancy is neutral, since the crystal is a metal.", "The potential's own figures and the size corrections come from structures that the learned potential PET-OMat relaxed and DFT didn't. The potential was trained on PBE.", "Each energy has its own size correction, for the strain between the defect and its periodic copies, which the potential finds in a cell of 216 atoms.", "The search follows a limited number of forms and hops, and can miss a lower path.", "Fixed settings of the search for hops, unless a run says otherwise: BFGS relaxes the defect's forms to 0.015 eV/Å or for 150 steps, whichever comes first. Each hop is first relaxed halfway along, in up to 5 of the roomiest ways past the atoms in between. Only hops that may bear on a barrier, and a few more, get a band, by one of those ways. Another way gets one only if its middle lies below that band's top, so a lower way can be missed. A band starts with 5 to 9 images between its ends, and has springs of 1 eV/Å² and the improved tangent. FIRE moves it to 0.3 eV/Å or for 25 steps, and then, with its top image climbing and looser limits for the others, to 0.04 eV/Å or for 80 steps. A band that passes a resting place is split there. A top image that hasn't settled is then moved on its own, by BFGS. A hop is given up if its ends relax to other places, if over 0.12 eV/Å is left on its top image, or if an atom jumps over 2.2 Å between images. In a larger cell BFGS relaxes each form and saddle to 0.01 eV/Å or for 110 steps, with a saddle kept from moving along its unstable mode, or along its band if none is found. It counts as lost there if its fastest atom's distance to one of its 4 nearest neighbours changes by over 0.3 Å. Any band still running 120 minutes into the search is stopped, and so is any relaxation at 180 minutes.", "Fixed settings of the denser bands in PET-OMat: up to 12 hops that still have no saddle, and may decide the easiest path or the barrier that was asked for, get such bands from two starts, and keep the lower. Those have 7 to 35 images between their ends, whatever number the run has set, and springs of 5 eV/Å². FIRE moves them whole for up to 250 steps, and only then do their top images climb, by BFGS. They are given up 220 minutes into the search, and in this potential the search's other two limits on time are 180 minutes longer than usual.", "Fixed settings of DFT's correction of a hop: it takes up to 10 quasi-Newton steps, which start from the potential's force constants and move no atom over 0.2 Å. They end once the next is predicted to change the energy by under 0.02 eV, or 0.06 after the last that is allowed, and that change is added. A saddle whose first forces reach 0.15 eV/Å (rms) is also tested by a step off it, if any step is left."], "caution": "Some of these results are doubtful; see the notes after them.", "structure": {"cell": {"a": 4.775, "c": 6.582}, "sites": [["V", "3c", 0.5, 0, 0], ["Ge", "6i", 0.1662, 0.3324, 0]], "relaxed_in": "r²SCAN", "starting_structure": "a calculated one from the Materials Project"}, "values": {"barrier_in_all_three_directions_eV": 0.41, "hops_calculated_in_DFT": [{"between": "two Ge sites", "length_Å": 2.59, "direction": "along ⟨1 −1 2⟩", "saddle_above_the_lowest_form_eV": 0.41}], "neighbours_of_the_moving_atom": {"at_the_limiting_saddle": "2 V at 2.45 Å and 4 Ge at 2.57 to 2.77 Å", "nearest_other_atom_there": "V at 3.20 Å", "nearest_V_there_had_they_not_moved": "2.35 Å", "nearest_V_when_it_is_on_its_lattice_site": "5 at 2.59 to 2.76 Å"}, "size_correction_in_the_barrier_eV": 0.01, "by_the_learned_potential_alone": {"barrier_in_all_three_directions_eV": 0.44, "energies_along_the_limiting_hop_without_size_correction_eV": [0.0, 0.14, 0.35, 0.44, 0.37, 0.16, 0.0], "limiting_hop_bows_by_Å": 0.1}}, "ground_state": {"method": "r²SCAN", "program": "dft", "energy_above_hull_meV_per_atom": 95, "magnetic_order": "ferromagnetic"}, "notes_on_the_results": {"notes": ["The path also needs 1 other kind of hop, with a lower saddle, which this calculation left to the potential. Only hops between Ge's own sites were tried, though in an alloy a path through another element's may be lower.", "The supercell's net moment is 3.1 μB with the vacancy at rest, and 3.1 at the saddle. Each was started from one pattern of spins, and other states of the spins or orbitals, which weren't searched, could shift the barrier.", "On the potential's vacancy and saddle, r²SCAN found forces of 0.09 eV/Å (rms). Relaxing them in r²SCAN moved atoms by up to 0.08 Å. That took 1 step for the vacancy and 1 step for the saddle.", "Of 5 candidate hops, the potential has a finished band for 3. With no correction for the cell's size, it has the limiting hop's top at 0.44 eV. The lowest hops that this calculation left to the potential are one of 2.76 Å along ⟨1 −1 0⟩, with its top at 0.23 eV; one of 2.75 Å along ⟨1 −1 0⟩, at 0.54 eV. Those with no finished band include one of 3.24 Å in the bc plane, whose roughly relaxed middle lies at 1.72 eV.", "The easiest path, which crosses the crystal along a, or along a like direction in a separate row, takes 0.27 eV, by a calculation that rests partly on structures which only the potential relaxed.", "To the potential this lattice is squeezed, with a mean pressure of 3.7 GPa, which can shift its own values. PET-OMat takes no spins as input, and learned mostly from parallel ones.", "In the supercell the potential has 0.23 eV for the saddle that limits its own easiest path, and on the same structures, with no atom moved, a second potential, MACE-MPA-0, has 0.39 eV.", "The remaining notes are on the crystal's structure and ground state.", "Learned potentials relaxed some other structures of this formula and put them higher, and DFT didn't calculate them, so one may still be lower.", "DFT often gives a metal weak moments that the real one lacks, so this one's may not be real."]}, "run_times": {"this_property": ["The learned potential PET-OMat, relaxations and nudged elastic bands for a vacancy's hops, then single points of the smaller cell in MACE-MPA-0 (71 atoms, at least 3 paths, minima and saddles relaxed again with 215 atoms): 69 s on 16 vCPUs (Intel Xeon).", "The learned potential PET-OMat, finite-difference Hessian to precondition DFT's steps, 2 runs (71 atoms): 45 to 57 s each on 4 vCPUs (AMD EPYC).", "r²SCAN single point, 4 runs (71 atoms, 100 k-points, spin-polarised): 9.8 to 27 min each on 16 vCPUs, summing to 79 min.", "Together these used 22 vCPU-hours."]}}